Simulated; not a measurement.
{"formula": "Y6SbP2Se3", "space_group": "C2/m", "property": "Mössbauer parameters", "of": {"nucleus": "121Sb"}, "method": {"name": "r²SCAN", "program": "dft", "known_error": "In our tests its isomer shifts missed 16 measured ones by 0.5 mm/s on average, and its quadrupole couplings missed 83 measured ones of various elements, three of them Sb's, by 10% in the median."}, "notes": ["The parameters are for atoms at rest. Velocities are for the γ ray of 37.13 keV. The coupling is eQVzz, for the ground level's tabulated quadrupole moment Q of −543 mb (Stone, IAEA, INDC(NDS)-0833, 2021).", "The isomer shift is against InSb, from the density at the nucleus by a straight line that is fitted to the measured shifts of 16 sites. In our tests that line put InSb itself at +0.47 mm/s, and not at zero. How well it ranks similar crystals hasn't been tested.", "Spin–orbit coupling is left out, which can move the gradients at and beside Sb. In our tests it moved some heavy elements' by next to nothing, and Bi's in Bi₂Se₃ by over half."], "caution": "Some of these results are doubtful; see the notes after them.", "values": {"sites": {"Sb": {"isomer_shift_mm_per_s": 1.65, "quadrupole_coupling_mm_per_s": -0.62, "Vzz_1e21_V_per_m2": 1.42, "asymmetry": 0.72, "Vzz_axis": "at 71° to its shortest bond (to Y)"}}}, "structure": {"cell": {"a": 17.971, "b": 4.092, "c": 8.28, "beta": 103.37}, "sites": [["Y", "4i", 0.1719, 0, 0.1085], ["Y", "4i", 0.1734, 0, 0.5728], ["Y", "4i", 0.4912, 0, 0.7366], ["Sb", "2a", 0, 0, 0], ["P", "4i", 0.3321, 0, 0.663], ["Se", "2c", 0, 0, 0.5], ["Se", "4i", 0.3363, 0, 0.1659]], "relaxed_in": "r²SCAN", "starting_structure": "a calculated one from the Alexandria database"}, "ground_state": {"method": "r²SCAN", "program": "dft", "energy_above_hull_meV_per_atom": 25, "magnetic_order": "none"}, "notes_on_the_results": {"notes": ["At Sb, a coarser mesh of k-points changes the quadrupole coupling by 0.05 mm/s.", "By Löwdin's projections, Sb's valence shell holds 1.47 s and 4.00 p electrons, of which the p orbital along the axis of Vzz holds 1.35 electrons, and the two across it 1.33 each on average. These counts move charge from anions to cations, so they compare only between sites with like neighbours, and to about 0.03 electron. In our tests an imbalance of under 0.2 electron followed the gradient poorly. In a few test crystals an s electron was worth about −19 mm/s of shift, and a p electron +1."]}, "run_times": {"this_property": ["r²SCAN single point with electric field gradients, 2 runs (12 atoms): 11 s (288 k-points) and 25 s (756 k-points) on 16 vCPUs (AMD EPYC).", "r²SCAN single point (12 atoms, 288 k-points): 21 s on 16 vCPUs (AMD EPYC).", "Together these used 15 vCPU-minutes."]}}